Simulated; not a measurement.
{"formula": "ZnAs", "space_group": "Pbca", "property": "the gap, split-off energies, and Rashba and valley splittings of an insulator", "method": {"name": "a study of the band edges with spin–orbit coupling, starting from the crystal as relaxed in r²SCAN", "program": "dft", "settings": {"functional": "r2SCAN"}, "run_in": "r²SCAN with spin–orbit coupling", "as_run": ["The DFT code calculated the crystal again in r²SCAN with spin–orbit coupling, self-consistently and with no atom moved."], "in_general": "The DFT code finds the band edges self-consistently with spin–orbit coupling, on the ground state's structure. A Rashba or other linear coefficient is half the slope at which the spins' branches part, from where time reversal joins them. In r²SCAN, split-off energies lie typically 5% under the measurements in Carrier and Wei (arXiv:cond-mat/0403409). One giant Rashba splitting matches Sakano's photoemission (arXiv:1205.3005). The gaps are too narrow. The DFT code gives the levels and spins. Our own scripts take their differences and slopes, and take the crystal field out of a split-off energy by Hopfield's model."}, "notes": ["The DFT code calculated the crystal again in r²SCAN with spin–orbit coupling, self-consistently and with no atom moved.", "The crystal has an inversion, which with time reversal keeps every level twofold, so no band's spins are split."], "structure": {"cell": {"a": 5.676, "b": 7.24, "c": 7.563}, "sites": [["Zn", "8c", 0.0361, 0.1149, 0.1333], ["As", "8c", 0.1367, 0.5738, 0.8991]], "relaxed_in": "r²SCAN", "starting_structure": "a measured one from the Crystallography Open Database"}, "values": {"band_gap_with_spin–orbit_coupling_in_r²SCAN_in_eV": 0.61, "split-off_energy_of_the_valence_edge_in_r²SCAN_in_eV": null, "spin_splitting_at_the_valence_edge_in_r²SCAN_in_meV": 0, "linear_coefficient_of_the_valence_edge's_spin_splitting_in_r²SCAN_in_eV_Å": 0, "share_of_Rashba's_pattern_in_the_valence_edge's_spins_in_r²SCAN_in_%": 0, "share_of_the_valence_edge's_spins_on_one_axis_in_r²SCAN_in_%": null, "overall_share_of_the_valence_edge's_spins_on_one_axis_in_r²SCAN_in_%": null, "split-off_energy_of_the_conduction_edge_in_r²SCAN_in_eV": null, "spin_splitting_at_the_conduction_edge_in_r²SCAN_in_meV": 0, "linear_coefficient_of_the_conduction_edge's_spin_splitting_in_r²SCAN_in_eV_Å": 0, "share_of_Rashba's_pattern_in_the_conduction_edge's_spins_in_r²SCAN_in_%": 0, "share_of_the_conduction_edge's_spins_on_one_axis_in_r²SCAN_in_%": null, "overall_share_of_the_conduction_edge's_spins_on_one_axis_in_r²SCAN_in_%": null, "valley_splitting_of_the_valence_edge_in_r²SCAN_in_meV": 0}, "notes_on_the_results": {"notes": ["Band gap with the coupling: 0.61 eV, indirect, from a point near k = (0.44, 0, 0) to a point near k = (0.28, 0.24, 0.13), against 0.62 eV without it. Here k is in the reciprocal axes of the conventional cell.", "Without the coupling, neither edge is a threefold level that lies clear of the other bands, so no split-off energy is given."]}, "run_times": {"this_calculation": ["r²SCAN+SOC single point with band energies (16 atoms, 48 k-points, with a search for the band edges over many further k-points): 24 s on 16 vCPUs (AMD EPYC)."]}}